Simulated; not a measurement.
{"formula": "Ag3NiSb3S8", "space_group": "R-3m", "property": "band gap", "method": {"name": "HSE06, without phonons or spin–orbit coupling", "program": "dft", "known_error": "In our tests HSE06 left no gap in two magnets that are measured to have one of about 1 eV or more."}, "notes": ["The calculation keeps the crystal's symmetry, so it could miss a gap that needs orbitals or charges to order, or atoms to pair.", "The remaining notes are on the crystal's structure and ground state.", "Without a U, r²SCAN can turn an insulating sulfide or selenide with moments into a metal, as r²SCAN did GaV₄S₈ in our tests, though most such metals had no gap in HSE06 either.", "r²SCAN can give a metal moments that are too large, or that the real one lacks, and can choose the wrong order."], "structure": {"cell": {"a": 7.536, "c": 18.949}, "sites": [["Ag", "9d", 0.5, 0, 0.5], ["Ni", "3a", 0, 0, 0], ["Sb", "9e", 0.5, 0, 0], ["S", "6c", 0, 0, 0.2492], ["S", "18h", 0.1544, 0.8456, 0.0767]], "relaxed_in": "r²SCAN", "starting_structure": "a calculated one from the Alexandria database"}, "values": {"band_gap_eV": 0.0}, "ground_state": {"method": "r²SCAN", "program": "dft", "energy_above_hull_meV_per_atom": 80, "band_gap_eV": 0.0, "band_gap_with_spin_orbit_eV": 0.0, "magnetic_order": "antiferromagnetic"}, "run_times": {"this_property": ["HSE06 single point with band energies, 2 runs (30 atoms, 24 k-points, bands at 12 k-points, spin-polarised): 2.7 to 3.1 min each on 32 vCPUs (AMD EPYC).", "PBEsol+U single point, 2 runs (30 atoms, 4 k-points, spin-polarised): 19 to 20 s each on 4 vCPUs (Intel Xeon).", "PBEsol+U search for the lowest filling of the orbitals (30 atoms, 4 k-points, spin-polarised, light settings): 21 s on 4 vCPUs (AMD EPYC).", "Together these used 3.2 vCPU-hours."]}}